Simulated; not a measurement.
{"formula": "PtCrSnO6", "space_group": "P4_2nm", "property": "electric field gradients and quadrupole couplings", "method": {"name": "r²SCAN", "program": "dft", "known_error": "In our tests on 74 crystals, none a known magnet or with a U, 83 quadrupole couplings lay typically 10% from the measured ones, but small ones can be far off, and in four salts with nearly degenerate d orbitals Fe's Mössbauer splittings were mostly 1.6 to 3 times too large."}, "notes": ["The gradients are for atoms at rest. Vzz is the tensor's principal value of largest size. A coupling is the size of eQVzz/h, for the isotope's tabulated quadrupole moment Q (Stone, IAEA, INDC(NDS)-0833, 2021). A site's number counts its element's sites in the structure's order.", "Spin–orbit coupling is left out, which can move the gradients at and beside Pt and Sn. In our tests it moved some heavy elements' by next to nothing, and Bi's in Bi₂Se₃ by over half.", "The gradients are those of the magnetic state, whose order, uneven filling of the orbitals or slight distortion can give a site a gradient or an asymmetry that the structure's symmetry forbids. Where it makes a site's atoms differ, the largest is given. An NQR line leaves out the hyperfine field of that order, which would split it.", "The remaining notes are on the crystal's structure and ground state.", "r²SCAN can choose the wrong magnetic order, or give one to a crystal that really has none."], "caution": "Some of these results are doubtful; see the notes after them.", "structure": {"cell": {"a": 4.569, "c": 9.321}, "sites": [["Pt", "2a", 0, 0, 0], ["Cr", "2a", 0, 0, 0.3354], ["Sn", "2a", 0, 0, 0.6662], ["O", "4c", 0.185, 0.185, 0.1726], ["O", "4c", 0.2026, 0.2026, 0.8363], ["O", "4c", 0.1931, 0.1931, 0.4937]], "relaxed_in": "r²SCAN", "starting_structure": "a calculated one from the Alexandria database"}, "values": {"sites": {"Pt": {"Vzz_1e21_V_per_m2": null}, "Cr": {"Vzz_1e21_V_per_m2": -7.48, "asymmetry": 0.36, "isotope": "53Cr", "quadrupole_coupling_size_MHz": 27.1, "highest_NQR_line_MHz": 13.9}, "Sn": {"Vzz_1e21_V_per_m2": 6.72, "asymmetry": 0.46}, "O1": {"Vzz_1e21_V_per_m2": -11.0, "asymmetry": 0.79, "Vzz_axis": "at right angles to c", "isotope": "17O", "quadrupole_coupling_size_MHz": 6.78, "highest_NQR_line_MHz": 1.86}, "O2": {"Vzz_1e21_V_per_m2": -10.4, "asymmetry": 0.75, "Vzz_axis": "at right angles to c", "isotope": "17O", "quadrupole_coupling_size_MHz": 6.46, "highest_NQR_line_MHz": 1.78}, "O3": {"Vzz_1e21_V_per_m2": -11.5, "asymmetry": 0.81, "Vzz_axis": "at right angles to c", "isotope": "17O", "quadrupole_coupling_size_MHz": 7.14, "highest_NQR_line_MHz": 1.95}}}, "ground_state": {"method": "r²SCAN", "program": "dft", "energy_above_hull_meV_per_atom": 46, "magnetic_order": "ferromagnetic"}, "notes_on_the_results": {"notes": ["In 10²¹ V/m², Vzz comes out as −5.5 (asymmetry 0.18) at Pt. That isn't given as a value, since it's what is left of large parts that cancel, on which our codes have disagreed.", "By Löwdin's projections, O1's p orbital along the axis of Vzz holds 1.83 electrons, and the two across it 1.57 each on average; O2's p orbital along the axis of Vzz holds 1.79 electrons, and the two across it 1.58 each on average; O3's p orbital along the axis of Vzz holds 1.84 electrons, and the two across it 1.58 each on average. These counts move charge from anions to cations, so they compare only between sites with like neighbours, and to about 0.03 electron. In our tests such counts followed large changes of a gradient, but not always those of about 10%.", "Where the asymmetry is near 1, Vzz's sign and axis say little.", "The remaining notes are on the crystal's structure and ground state.", "Without a U, the gap in r²SCAN of a compound with moments on an open d shell can be several times too narrow."]}, "run_times": {"this_property": ["r²SCAN single point with electric field gradients (18 atoms, 200 k-points, spin-polarised): 75 s on 4 vCPUs (AMD EPYC).", "r²SCAN single point (18 atoms, 200 k-points, spin-polarised): 1.9 min on 4 vCPUs (AMD EPYC).", "Together these used 13 vCPU-minutes."]}}